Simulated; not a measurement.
{"formula": "SbAs3", "space_group": "Pmmn", "property": "plasma frequency and Fermi velocity", "method": {"name": "r²SCAN", "program": "The DFT code and BoltzTraP2 26.3.1", "known_error": "In our tests on 28 metals, its plasma frequencies missed the measured ones by 13% in the median and were mostly too high, most of all in the magnets Fe and FeSn, at 1.7 and 2.6 times the measured."}, "caution": "Some of these results are doubtful; see the notes after them.", "structure": {"origin_choice": 2, "cell": {"a": 5.695, "b": 7.642, "c": 4.488}, "sites": [["Sb", "2a", 0.25, 0.25, 0.0456], ["As", "2b", 0.25, 0.75, 0.0856], ["As", "4e", 0.25, 0.5062, 0.449]], "relaxed_in": "r²SCAN", "starting_structure": "a calculated one from the Alexandria database"}, "values": {"plasma_frequency_eV": null, "rms_fermi_velocity_1e5_m_per_s": null, "resistivity_times_mean_free_path_1e-16_ohm_m2": null}, "ground_state": {"method": "r²SCAN", "program": "dft", "energy_above_hull_meV_per_atom": 38, "magnetic_order": "none"}, "notes_on_the_results": {"notes": ["The sums over the Fermi surface are at 300 K, without spin–orbit coupling. The plasma frequency is Drude's, unscreened. All electrons are taken to have one mean free path λ, which isn't calculated. Correlations that make electrons heavier are left out. The figures below failed a check, so they are only a guide, and aren't given as values.", "The plasma frequency is 3.93 eV along a, 1.44 along c and 1.23 along b, with a root mean square of 2.52. The root-mean-square velocity is 9.08 × 10⁵ m/s. On their own k-mesh, these sums have 0.072 states per eV and atom at the Fermi level.", "The resistivity times λ is 35.5 × 10⁻¹⁶ Ω m² along a, 163 along c and 227 along b, with a harmonic mean of 77.5.", "These figures aren't settled: between the two densest k-meshes that were used, the lowest, the middle and the highest plasma frequency differ by 0.06, 0.03 and 0.37 eV, and their root mean square by 7%.", "A check of the slopes at some points suggests that the interpolation makes the plasma frequency about 5% too high.", "The remaining notes are on the crystal's structure and ground state.", "Another structure of this formula, one from Alexandria in space group R-3m, whose strongest bonds, judged by their lengths, form layers, lies 21 meV per atom below the crystal."]}, "run_times": {"this_property": ["r²SCAN single point with band energies (8 atoms, 224 k-points, bands at 80 k-points): 24 s on 4 vCPUs (Intel Xeon).", "r²SCAN single point with band energies, 14 runs (8 atoms, 224 k-points): from 10 s (bands at 320 k-points) to 55 s (bands at 2,250 k-points) on 16 vCPUs, summing to 6.2 min.", "BoltzTraP2, band interpolation and Boltzmann transport, 4 runs (8 atoms, 4 bands): from 4 s (80 irreducible k-points) to 9 s (1,221 irreducible k-points) on 4 vCPUs (AMD EPYC), summing to 23 s.", "BoltzTraP2, band interpolation and Boltzmann transport, 2 runs (8 atoms, 5 bands): 39 s (3,240 irreducible k-points) and 4.9 min (9,000 irreducible k-points) on 32 vCPUs (AMD EPYC).", "Together these used 4.7 vCPU-hours."]}}